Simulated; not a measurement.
{"material": "amorphous SiO₂/largely crystalline HfO₂ with an oxide layer of 75% Sc and 25% Mo", "family": "dipole layers between amorphous silica and largely crystalline hafnia", "design": {"dopant": "Sc", "codopant": "Mo", "share": 25}, "added_cations_1e14_per_cm2": {"Mo": 1.81, "Sc": 5.44}, "method": "Learned potentials made this structure. NEP89 quenched the two films, and PET-MAD relaxed them, and then, with every mass set to 25 u, melted the middle of the stack at 5000 K, held it at 3200 K for 4.5 ps, cooled it to 1400 K in 9 ps and then to 100 K, and relaxed it. r²SCAN at 500 eV (PAW, Γ point, dipole correction) then relaxed it for up to 12 steps, towards 0.12 eV/Å. Atoms tagged 0 stayed where the potentials put them, and those tagged 2 moved as one body. The undoped stacks' and crystalline oxides' values were calculated beforehand in the DFT code, with the same PAW files. A threshold shift is the vacuum step of a blank, which is the same stack with a layer of HfO₂, less this stack's.", "check_against_measurements": "This method missed its check: for six elements, differences between mean shifts were 0.32 V off, where 0.25 was allowed and predicting no change gives 0.44. That supports a large change's direction, and not its size. The other quantities are unchecked. No measured shift was compared for Mo. Measured with Sc alone, in other stacks: −0.05 V for a whole film of its oxide, with fixed charge taken out (Adachi et al., ECS Transactions 11(4), 157, 2007).", "limits": "There is no silicon channel, gate metal or fixed charge, and the layer was put at the interface by hand. The potentials have no explicit long-range electrostatics. PET-MAD's energies favour large dipoles more than r²SCAN's do, so it probably exaggerates differences between layers. The slab's free faces can set its gap. The melt's height is fixed by an assumed volume for each oxide, which the added thickness mostly repeats.", "note": "This is one small glass. Its step scatters from glass to glass by 0.6 to 1.2 V, depending on the layer, so only the mean of many is a prediction. A state's shares are as the DFT code divides it among the atoms, and another division would give other shares.", "zero_of_the_shifts": "The blank only adds HfO₂ to HfO₂, which should shift nothing, yet its vacuum step lies 0.26 ± 0.05 V from that of the stack with no layer, for an unknown cause. So the zero of these shifts is unsure by about that much, and those from the blank were mostly more negative than the measured ones. This layer's mean shift is negative from the blank and positive from the stack with no layer, so the calculation doesn't show which way it moves a threshold.", "threshold_shift_of_all_cells_V": {"mean": -0.052, "standard_error": 0.078, "cells": 125, "mean_from_the_stack_with_no_layer": 0.204}, "r2SCAN": {"vacuum_step_hafnia_less_silica_eV": -3.994, "slab_gap_eV": 0.802, "highest_filled_state_shares": {"O": 0.95, "Si": 0.05, "Hf": 0.0, "Sc": 0.0, "Mo": 0.0}, "lowest_empty_state_shares": {"O": 0.36, "Si": 0.01, "Hf": 0.0, "Sc": 0.04, "Mo": 0.59}, "threshold_shift_V": 3.246, "largest_force_left_eV_per_angstrom": 0.094, "dopants": {"Mo": {"effective_coordination_number": 4.73, "oxygen_bond_angstrom": 1.845, "share_of_its_oxygens_on_Si": 0.4, "share_of_its_oxygens_on_Hf": 0.1}, "Sc": {"effective_coordination_number": 4.74, "oxygen_bond_angstrom": 2.054, "share_of_its_oxygens_on_Si": 0.42, "share_of_its_oxygens_on_Hf": 0.38}}, "Si_O_Si_bridges": 43, "oxygens_on_one_Si": 11, "O_O_bonds": 0}, "structure_from_the_learned_potentials": {"cell_angstrom": [10.5, 10.5, 29.0], "elements": "O Si Si O Si Si O O O O O O O O Si Si O Si O O Si O Si O O O O O O O O O Si Si Si Si O Si O O O O O O O O O Si Si Si O O Si O Si Si Si O O Si O Si O O O O O O O O Si O O O O Hf O Hf Hf O O Hf O O Hf O O O O O O O O O Hf O O O O Hf Hf O Hf Hf Hf O O Hf O Hf O O Hf Hf Hf O Hf O Hf Hf O Hf O O O O O O O O O O O O Hf O O Hf O O Hf Hf O O O O O O Sc Sc O O Sc Sc O Mo O O O Sc O O Sc O O Mo O", "tags": "00111101010010011110101010000111100000111001111110000100010111100000100121211221211121122222111212121221122221222221121211111112212111122221121211111111111111111111111", "positions_angstrom": [[3.792, 8.636, 7.739], [7.759, 6.128, 6.006], [9.277, 1.144, 9.47], [5.569, 10.063, 12.04], [0.045, 8.747, 9.058], [3.354, 5.123, 11.322], [2.529, 9.743, 5.81], [4.13, 4.982, 9.921], [0.84, 8.974, 7.613], [9.636, 7.396, 8.974], [9.82, 1.981, 8.141], [0.315, 0.647, 6.121], [0.95, 8.62, 10.386], [5.934, 2.507, 5.715], [5.158, 8.145, 8.48], [5.433, 1.189, 12.258], [8.409, 3.336, 11.914], [3.256, 0.947, 9.165], [3.821, 1.342, 12.675], [5.305, 6.587, 8.098], [10.041, 2.703, 12.078], [7.894, 6.068, 7.617], [5.962, 5.713, 12.816], [7.062, 10.428, 5.67], [6.856, 3.429, 9.554], [6.581, 5.103, 5.558], [7.075, 1.338, 7.867], [5.059, 8.904, 5.432], [7.426, 7.683, 5.597], [5.222, 8.265, 10.086], [3.632, 8.415, 12.239], [5.476, 1.806, 10.775], [7.684, 4.202, 10.68], [0.003, 4.905, 6.144], [1.467, 10.311, 6.894], [2.9, 5.617, 5.939], [6.392, 8.9, 7.737], [5.436, 4.038, 6.023], [3.042, 3.733, 12.052], [4.37, 5.78, 12.458], [7.76, 1.134, 10.057], [0.161, 3.307, 5.991], [8.515, 2.015, 5.818], [6.8, 5.308, 11.527], [10.458, 6.803, 13.068], [10.124, 1.867, 10.706], [2.573, 1.96, 10.261], [10.49, 5.261, 13.52], [6.355, 1.802, 9.322], [7.073, 1.446, 6.249], [10.377, 5.223, 7.743], [4.625, 1.343, 8.447], [3.629, 8.592, 6.103], [8.845, 5.051, 9.94], [6.535, 8.962, 6.098], [9.963, 1.967, 6.521], [4.356, 5.309, 8.362], [1.246, 1.894, 12.607], [9.2, 5.596, 5.423], [2.708, 2.18, 11.842], [3.495, 10.138, 10.175], [4.487, 9.282, 11.112], [9.665, 10.097, 9.24], [1.372, 5.433, 5.471], [4.016, 4.548, 5.352], [2.956, 5.472, 7.564], [5.168, 4.098, 7.638], [2.117, 0.875, 7.968], [0.25, 4.166, 12.361], [3.246, 7.139, 5.531], [9.157, 5.873, 8.596], [6.418, 1.824, 13.355], [4.214, 7.355, 23.648], [2.206, 4.01, 17.834], [0.717, 10.169, 23.604], [5.996, 0.014, 19.448], [4.152, 9.075, 19.94], [0.716, 3.549, 22.114], [4.217, 8.801, 22.126], [5.91, 9.067, 18.018], [5.968, 4.964, 21.632], [2.446, 5.22, 19.534], [4.182, 6.178, 15.221], [7.785, 6.345, 19.431], [4.216, 3.548, 22.116], [9.099, 4.958, 14.355], [9.462, 3.5, 18.106], [5.968, 10.214, 21.642], [0.715, 4.914, 23.588], [7.714, 10.168, 23.603], [7.718, 4.916, 23.589], [2.466, 4.963, 21.633], [5.996, 4.021, 18.104], [9.911, 6.134, 17.727], [2.497, 10.489, 19.455], [7.714, 2.111, 23.644], [0.772, 3.758, 19.943], [7.714, 7.355, 23.647], [5.956, 7.267, 13.436], [5.965, 6.211, 23.218], [7.55, 7.789, 17.998], [4.214, 2.109, 23.647], [0.716, 8.802, 22.129], [0.781, 2.565, 18.164], [7.548, 2.733, 18.014], [2.467, 2.434, 21.831], [9.466, 7.688, 21.837], [7.716, 8.802, 22.127], [9.465, 10.214, 21.647], [5.993, 5.316, 19.59], [5.965, 7.688, 21.836], [2.465, 10.215, 21.644], [9.465, 6.209, 23.219], [9.464, 0.967, 23.228], [2.466, 6.21, 23.218], [0.805, 9.033, 19.931], [9.514, 5.064, 19.47], [0.716, 2.111, 23.643], [9.423, 10.178, 19.591], [5.965, 0.963, 23.225], [4.22, 1.069, 19.742], [0.716, 7.694, 18.262], [5.86, 1.466, 17.921], [2.55, 1.44, 17.91], [0.734, 6.31, 19.808], [7.691, 3.833, 19.947], [1.02, 5.241, 14.856], [9.465, 2.436, 21.833], [4.22, 10.167, 23.6], [0.53, 0.983, 19.368], [4.217, 4.914, 23.589], [2.56, 6.563, 17.85], [4.199, 6.397, 19.848], [9.391, 8.815, 18.121], [4.196, 7.786, 18.372], [9.467, 4.963, 21.631], [5.964, 2.435, 21.832], [7.714, 3.55, 22.114], [2.466, 7.689, 21.836], [4.121, 3.827, 19.865], [4.21, 2.625, 18.174], [2.466, 0.965, 23.226], [7.63, 9.117, 20.014], [0.716, 7.355, 23.648], [2.101, 6.068, 11.204], [2.163, 2.836, 14.969], [4.295, 3.715, 16.351], [9.667, 2.128, 13.682], [1.445, 7.676, 11.968], [9.642, 6.464, 15.724], [1.427, 0.091, 14.712], [7.38, 3.312, 16.083], [5.892, 4.867, 16.102], [2.104, 8.993, 15.679], [7.852, 7.106, 16.211], [0.856, 1.766, 14.627], [7.996, 1.004, 19.09], [6.3, 4.736, 14.064], [0.087, 1.885, 16.274], [2.652, 4.829, 15.909], [4.28, 8.916, 15.259], [0.585, 7.931, 16.215], [7.692, 3.169, 14.03], [2.353, 7.696, 14.101], [2.522, 9.122, 17.827], [4.199, 7.655, 14.046], [5.727, 6.519, 17.798]]}, "structure_after_r2SCAN": {"cell_angstrom": [10.5, 10.5, 29.0], "elements": "O Si Si O Si Si O O O O O O O O Si Si O Si O O Si O Si O O O O O O O O O Si Si Si Si O Si O O O O O O O O O Si Si Si O O Si O Si Si Si O O Si O Si O O O O O O O O Si O O O O Hf O Hf Hf O O Hf O O Hf O O O O O O O O O Hf O O O O Hf Hf O Hf Hf Hf O O Hf O Hf O O Hf Hf Hf O Hf O Hf Hf O Hf O O O O O O O O O O O O Hf O O Hf O O Hf Hf O O O O O O Sc Sc O O Sc Sc O Mo O O O Sc O O Sc O O Mo O", "tags": "00111101010010011110101010000111100000111001111110000100010111100000100121211221211121122222111212121221122221222221121211111112212111122221121211111111111111111111111", "positions_angstrom": [[3.792, 8.636, 7.739], [7.759, 6.128, 6.006], [9.08, 1.082, 9.338], [5.409, 10.076, 12.03], [-0.047, 8.786, 8.994], [3.154, 5.145, 11.197], [2.529, 9.743, 5.81], [4.045, 4.918, 9.89], [0.84, 8.974, 7.613], [9.655, 7.366, 9.027], [9.82, 1.981, 8.141], [0.315, 0.647, 6.121], [0.815, 8.836, 10.362], [5.934, 2.507, 5.715], [5.158, 8.145, 8.48], [5.281, 1.201, 12.213], [8.165, 3.318, 11.726], [3.226, 0.994, 9.144], [3.683, 1.415, 12.64], [5.305, 6.587, 8.098], [9.762, 2.693, 11.839], [7.894, 6.068, 7.617], [5.796, 5.758, 12.563], [7.062, 10.428, 5.67], [6.726, 3.412, 9.43], [6.581, 5.103, 5.558], [7.075, 1.338, 7.867], [5.059, 8.904, 5.432], [7.426, 7.683, 5.597], [5.166, 8.284, 10.086], [3.457, 8.44, 12.132], [5.369, 1.863, 10.764], [7.522, 4.241, 10.506], [0.003, 4.905, 6.144], [1.467, 10.311, 6.894], [2.9, 5.617, 5.939], [6.392, 8.9, 7.737], [5.436, 4.038, 6.023], [2.843, 3.818, 12.056], [4.195, 5.869, 12.266], [7.6, 1.085, 10.05], [0.161, 3.307, 5.991], [8.515, 2.015, 5.818], [6.648, 5.412, 11.273], [10.189, 6.783, 12.854], [9.958, 1.718, 10.612], [2.556, 2.061, 10.195], [10.276, 5.205, 13.179], [6.233, 1.783, 9.274], [7.073, 1.446, 6.249], [10.377, 5.223, 7.743], [4.625, 1.343, 8.447], [3.629, 8.592, 6.103], [8.791, 5.008, 9.89], [6.535, 8.962, 6.098], [9.963, 1.967, 6.521], [4.356, 5.309, 8.362], [1.123, 1.905, 12.47], [9.2, 5.596, 5.423], [2.597, 2.251, 11.78], [3.41, 10.188, 10.145], [4.376, 9.301, 11.058], [9.425, 10.035, 9.038], [1.372, 5.433, 5.471], [4.016, 4.548, 5.352], [2.956, 5.472, 7.564], [5.168, 4.098, 7.638], [2.117, 0.875, 7.968], [0.033, 4.129, 12.012], [3.246, 7.139, 5.531], [9.157, 5.873, 8.596], [6.261, 1.757, 13.344], [3.861, 7.264, 23.18], [1.894, 3.903, 17.406], [0.363, 10.078, 23.135], [5.664, -0.077, 18.981], [3.801, 8.965, 19.476], [0.363, 3.458, 21.645], [3.863, 8.71, 21.658], [5.586, 8.982, 17.575], [5.615, 4.873, 21.163], [2.105, 5.129, 19.066], [3.974, 6.066, 14.956], [7.454, 6.252, 18.985], [3.862, 3.458, 21.647], [8.875, 4.904, 14.003], [9.145, 3.414, 17.692], [5.615, 10.123, 21.173], [0.362, 4.824, 23.12], [7.36, 10.078, 23.134], [7.365, 4.825, 23.12], [2.113, 4.872, 21.164], [5.644, 3.924, 17.723], [9.534, 6.084, 17.269], [2.151, 10.401, 19.0], [7.36, 2.02, 23.176], [0.442, 3.667, 19.493], [7.36, 7.265, 23.179], [5.785, 7.281, 13.266], [5.612, 6.12, 22.75], [7.224, 7.702, 17.549], [3.86, 2.018, 23.178], [0.363, 8.712, 21.66], [0.448, 2.454, 17.68], [7.22, 2.655, 17.642], [2.113, 2.343, 21.363], [9.113, 7.597, 21.368], [7.362, 8.711, 21.659], [9.111, 10.124, 21.178], [5.653, 5.257, 19.144], [5.612, 7.597, 21.367], [2.112, 10.124, 21.176], [9.112, 6.119, 22.75], [9.111, 0.876, 22.759], [2.112, 6.12, 22.75], [0.437, 8.94, 19.489], [9.191, 4.984, 18.996], [0.362, 2.02, 23.175], [9.085, 10.097, 19.128], [5.612, 0.873, 22.757], [3.89, 0.957, 19.295], [0.354, 7.606, 17.811], [5.541, 1.383, 17.486], [2.221, 1.334, 17.489], [0.394, 6.219, 19.354], [7.359, 3.748, 19.513], [0.812, 5.117, 14.467], [9.111, 2.345, 21.364], [3.866, 10.076, 23.132], [0.184, 0.896, 18.913], [3.863, 4.824, 23.12], [2.211, 6.479, 17.387], [3.852, 6.314, 19.368], [9.041, 8.752, 17.66], [3.86, 7.708, 17.882], [9.113, 4.872, 21.163], [5.61, 2.344, 21.364], [7.361, 3.459, 21.646], [2.113, 7.598, 21.368], [3.759, 3.727, 19.432], [3.881, 2.529, 17.723], [2.112, 0.875, 22.758], [7.294, 9.014, 19.564], [0.362, 7.264, 23.179], [1.908, 6.088, 11.012], [1.857, 2.652, 14.896], [4.035, 3.589, 15.939], [9.446, 2.101, 13.414], [1.241, 7.689, 11.81], [9.295, 6.507, 15.218], [1.12, -0.077, 14.309], [7.132, 3.339, 15.786], [5.606, 4.809, 15.745], [1.808, 8.886, 15.312], [7.498, 7.054, 15.756], [0.594, 1.616, 14.341], [7.639, 0.911, 18.698], [6.102, 4.71, 13.748], [-0.34, 1.63, 15.937], [2.401, 4.708, 15.509], [3.985, 8.76, 15.165], [0.229, 7.893, 15.794], [7.522, 3.151, 13.799], [2.151, 7.521, 13.859], [2.153, 9.03, 17.419], [4.012, 7.577, 13.846], [5.417, 6.439, 17.371]]}, "run_times": ["melt and quench of 2 cells with the learned potential PET-MAD, 64 runs (167 atoms): 2,486 to 5,265 s each on 4 vCPUs (AMD EPYC, Intel Xeon).", "r²SCAN relaxation, 127 runs (167 atoms): 100 to 968 s each on 16 vCPUs (AMD EPYC, Intel Xeon).", "HSE06 single point, 4 runs (167 atoms): 435 to 449 s each on 16 vCPUs (AMD EPYC)."]}